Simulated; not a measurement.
{"formula": "PbC2O4·2H2O", "space_group": "Pnma", "property": "surface energy and band edges", "of": {"face": "(1 0 0)", "termination": "2 O, with 2 H at 0.43 Å beneath it as cut"}, "method": {"name": "r²SCAN+rVV10 on a slab, with HSE06 for the band edges that are marked so", "program": "dft", "known_error": "In our tests on ten faces, ionisation energies were on average 0.4 eV off in HSE06 and 0.8 in r²SCAN, and up to 1.1 and 1.7 too low (MgO), and seven faces' affinities 0.3 and 0.4 eV off on average, and up to 0.9 and 1.2; the surface energy is untested."}, "notes": ["The band edges are the crystal's own, and leave out the face's states in the gap.", "The cut breaks 7.0 Pb–O (2.55 Å) bonds per nm², besides 3.5 Pb–O (2.89 Å) contacts, for the two new faces together.", "The slab is bare and stoichiometric. A learned potential (PET-OMat) chose its cut and starting positions, from which r²SCAN+rVV10 relaxed it, with its middle held. A reconstruction may have been missed.", "The remaining notes are on the crystal's structure and ground state.", "The gap in r²SCAN+rVV10 is typically 20 to 30% too narrow, by our tests."], "caution": "Some of these results are doubtful; see the notes after them.", "values": {"surface_energy_J_per_m2": null, "ionisation_energy_eV": 5.98, "electron_affinity_eV": 2.7, "ionisation_energy_hse06_eV": 6.5, "electron_affinity_hse06_eV": 2.18, "gap_at_face_eV": 3.17, "empty_surface_states_below_conduction_bottom_eV": 0.1, "tensile_surface_stress_averaged_over_directions_N_per_m": 0.8, "outer_atoms_move_out_from_slab_middle_A": {"O": -0.4}}, "structure": {"cell": {"a": 9.454, "b": 7.719, "c": 7.426}, "sites": [["Pb", "4c", 0.099, 0.25, 0.0443], ["H", "8d", 0.1034, 0.6515, 0.672], ["H", "8d", 0.1645, 0.1494, 0.4564], ["C", "8d", 0.1304, 0.6493, 0.2744], ["O", "4c", 0.1154, 0.25, 0.5052], ["O", "4c", 0.3627, 0.25, 0.2405], ["O", "8d", 0.0486, 0.5746, 0.1655], ["O", "8d", 0.2105, 0.5737, 0.3833]], "relaxed_in": "r²SCAN+rVV10", "starting_structure": "a calculated one from the Materials Project", "slab": {"atoms": 156, "thickness_A": 28.4, "surface_cell": {"a": 7.72, "b": 7.43, "gamma": 90.0}}}, "ground_state": {"method": "r²SCAN+rVV10", "program": "dft", "energy_above_hull_meV_per_atom": 55, "magnetic_order": "none"}, "notes_on_the_results": {"notes": ["Relaxed in a learned potential, the crystal would itself distort in this face's cell. That may have lowered the surface energy by up to 0.25 J/m², so it isn't given as a value. The slab's free planes may have distorted too, so its other values are less sure.", "The values leave out spin–orbit coupling, which takes the crystal's gap from 3.28 to 3.23 eV, and can move both band edges.", "Another cut of this face, which the learned potential puts about as low or lower, wasn't calculated to the end or failed a check."]}, "run_times": {"this_property": ["The learned potential PET-OMat, first guess at the structure, which DFT may not use (52 atoms): 12 s on 4 vCPUs (Intel Xeon).", "The learned potential PET-OMat, screening and relaxations of candidate slabs, 4 runs: from 7.0 min (at most 128 atoms, 1 face) to 22 min (at most 200 atoms, 4 faces) on 16 vCPUs (AMD EPYC), summing to 54 min.", "r²SCAN+rVV10 relaxation in a fixed cell, 8 runs (cell with vacuum): from 33 s (104 atoms, 9 k-points, 8 steps) to 3.1 min (156 atoms, 6 k-points, 12 steps) on 16 vCPUs, summing to 9.6 min.", "r²SCAN+rVV10 single point, 15 runs: from 7 s (52 atoms, 3×3×3 k-mesh) to 57 s (104 atoms, 9 k-points, cell with vacuum) on 16 vCPUs, summing to 5.3 min.", "r²SCAN+rVV10 single point with band energies, 5 runs: from 6 s (52 atoms, 3×3×3 k-mesh, bands at 1 k-point) to 2.4 min (156 atoms, 9 k-points, bands at 16 k-points, cell with vacuum) on 16 vCPUs, summing to 5.2 min.", "r²SCAN+rVV10 single point with band energies (52 atoms, 12 k-points, bands at 1 k-point): 12 s on 4 vCPUs (AMD EPYC).", "HSE06 single point with band energies (52 atoms, 12 k-points, bands at 1 k-point): 17 s on 16 vCPUs (AMD EPYC).", "HSE06 single point, 4 runs (104 atoms, 4 k-points, cell with vacuum): 80 s to 3.5 min each on 16 vCPUs, summing to 9.0 min.", "Together these used 22 vCPU-hours.", "These runs were for 4 cuts of its faces together."]}}